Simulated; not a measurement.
{"formula": "SrFeSn(PO4)3", "space_group": "R-3", "property": "electric field gradients and quadrupole couplings", "method": {"name": "r²SCAN+U (U = 2.5 eV on Fe)", "program": "dft", "known_error": "In our tests on 74 crystals, none a known magnet or with a U, 83 quadrupole couplings lay typically 10% from the measured ones, but small ones can be far off, and in four salts with nearly degenerate d orbitals Fe's Mössbauer splittings were mostly 1.6 to 3 times too large."}, "notes": ["The gradients are for atoms at rest. Vzz is the tensor's principal value of largest size. A coupling is the size of eQVzz/h, for the isotope's tabulated quadrupole moment Q (Stone, IAEA, INDC(NDS)-0833, 2021). A site's number counts its element's sites in the structure's order.", "Spin–orbit coupling is left out, which can move the gradients at and beside Sn. In our tests it moved some heavy elements' by next to nothing, and Bi's in Bi₂Se₃ by over half.", "The gradients are those of the magnetic state, whose order, uneven filling of the orbitals or slight distortion can give a site a gradient or an asymmetry that the structure's symmetry forbids. Where it makes a site's atoms differ, the largest is given. An NQR line leaves out the hyperfine field of that order, which would split it.", "The remaining notes are on the crystal's structure and ground state.", "In our tests on oxides, the gap in r²SCAN with a U missed measured ones by 0.5 eV on average, and was about as often too wide as too narrow.", "r²SCAN+U can choose the wrong magnetic order, or give one to a crystal that really has none."], "caution": "Some of these results are doubtful; see the notes after them.", "values": {"sites": {"Sr1": {"Vzz_1e21_V_per_m2": -13.5, "asymmetry": 0.0, "isotope": "87Sr", "quadrupole_coupling_size_MHz": 99.3, "highest_NQR_line_MHz": 16.5}, "Sr2": {"Vzz_1e21_V_per_m2": -12.7, "asymmetry": 0.0, "isotope": "87Sr", "quadrupole_coupling_size_MHz": 93.8, "highest_NQR_line_MHz": 15.6}, "Fe": {"Vzz_1e21_V_per_m2": -0.58, "asymmetry": 0.0}, "Sn": {"Vzz_1e21_V_per_m2": -0.68, "asymmetry": 0.0}, "P": {"Vzz_1e21_V_per_m2": -2.07, "asymmetry": 0.93}, "O1": {"Vzz_1e21_V_per_m2": 11.9, "asymmetry": 0.33, "Vzz_axis": "at 13° to its shortest bond (to P)", "isotope": "17O", "quadrupole_coupling_size_MHz": 7.34, "highest_NQR_line_MHz": 2.16}, "O2": {"Vzz_1e21_V_per_m2": 10.8, "asymmetry": 0.5, "Vzz_axis": "at 15° to its shortest bond (to P)", "isotope": "17O", "quadrupole_coupling_size_MHz": 6.71, "highest_NQR_line_MHz": 1.93}, "O3": {"Vzz_1e21_V_per_m2": 9.55, "asymmetry": 0.23, "Vzz_axis": "towards a neighbouring P", "isotope": "17O", "quadrupole_coupling_size_MHz": 5.91, "highest_NQR_line_MHz": 1.75}, "O4": {"Vzz_1e21_V_per_m2": 9.3, "asymmetry": 0.34, "Vzz_axis": "towards a neighbouring P", "isotope": "17O", "quadrupole_coupling_size_MHz": 5.75, "highest_NQR_line_MHz": 1.69}}}, "structure": {"cell": {"a": 8.45, "c": 22.947}, "sites": [["Sr", "3a", 0, 0, 0], ["Sr", "3b", 0, 0, 0.5], ["Fe", "6c", 0, 0, 0.1513], ["Sn", "6c", 0, 0, 0.3516], ["P", "18f", 0.0024, 0.292, 0.7513], ["O", "18f", 0.0134, 0.2108, 0.6924], ["O", "18f", 0.0203, 0.829, 0.5885], ["O", "18f", 0.062, 0.8417, 0.1981], ["O", "18f", 0.0618, 0.8566, 0.9071]], "relaxed_in": "r²SCAN+U (U = 2.5 eV on Fe)", "starting_structure": "a calculated one from the Open Quantum Materials Database"}, "ground_state": {"method": "r²SCAN+U", "program": "dft", "energy_above_hull_meV_per_atom": 6, "magnetic_order": "antiferromagnetic"}, "notes_on_the_results": {"notes": ["By Löwdin's projections, O1's p orbital along the axis of Vzz holds 1.52 electrons, and the two across it 1.82 each on average; O2's p orbital along the axis of Vzz holds 1.53 electrons, and the two across it 1.80 each on average; O3's p orbital along the axis of Vzz holds 1.57 electrons, and the two across it 1.79 each on average. These counts move charge from anions to cations, so they compare only between sites with like neighbours, and to about 0.03 electron. In our tests such counts followed large changes of a gradient, but not always those of about 10%.", "Where the asymmetry is near 1, Vzz's sign and axis say little.", "The remaining notes are on the crystal's structure and ground state.", "Started from a learned potential's guess instead, DFT relaxes the crystal into another form, with space group R-3 and 13.02 Å³ per atom, which is 3 meV per atom lower."]}, "run_times": {"this_property": ["r²SCAN+U single point with electric field gradients (36 atoms, 98 k-points, spin-polarised): 51 s on 16 vCPUs (AMD EPYC).", "r²SCAN+U single point (36 atoms, 98 k-points, spin-polarised): 60 s on 16 vCPUs (AMD EPYC).", "Together these used 30 vCPU-minutes."]}}